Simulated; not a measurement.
{"formula": "C7H7N3O3", "space_group": "Pmn2_1", "property": "orbital make-up of the electronic states", "method": {"name": "r²SCAN+rVV10, with Löwdin's projections of the states", "program": "our DFT code", "known_error": "In our tests on 61 crystals, our DFT code and VASP agreed within 0.05 eV on a centre and 1 point on a share nine times in ten, but another choice of orbitals often changes a share by 10 to 60% of itself, and typically moves a centre by 0.1 eV, or by 0.3 for an early metal's d and 0.7 for a metal's p."}, "notes": ["Our DFT code projects the states on free atoms' orbitals, made orthogonal by Löwdin's method, and our own script averages over energy, so counts and shares are approximate.", "A shell's centre is the mean energy of the middle 80% of its filled states, over all its element's atoms, and its marks are the means around their 10% and 90% points. Its count includes its share of the bonds, so a formally empty shell has one too.", "What a shell has below the lowest energy that is counted, as in the 2s bands of N, O and F, is left out, so its count can be short.", "Energies are from the valence-band top, and states are counted down to −12 eV. A shell may have gaps between its marks, so its centre is a mean and needn't be a level. Weight in a distant band can pull a mark far out, and the centre too.", "The shares of the highest filled and the lowest empty state are means over any states that are degenerate with them. Those within 0.3 eV can differ, since a flatter band nearby can outweigh that state.", "The rest of the states lies in shells that aren't named, such as most elements' outer s, or in no orbital, as between the atoms.", "The remaining notes are on the crystal's structure and ground state.", "In a crystal of molecules, the gap in r²SCAN+rVV10 was typically 35 to 45% narrower than by G₀W₀ in our tests."], "values": {"filled_shells": {"C 2p": {"electrons_per_atom": 2.6, "centre_eV": -5.36, "lower_mark_eV": -8.9, "upper_mark_eV": -2.2}, "H 1s": {"electrons_per_atom": 0.6, "centre_eV": -5.99, "lower_mark_eV": -9.4, "upper_mark_eV": -4.1}, "O 2p": {"electrons_per_atom": 4.5, "centre_eV": -2.86, "lower_mark_eV": -8.0, "upper_mark_eV": -0.3}, "N 2p": {"electrons_per_atom": 2.6, "centre_eV": -5.39, "lower_mark_eV": -8.1, "upper_mark_eV": -2.7}}, "shares_within_0.3_eV_of_the_valence_band_top_percent": {"O 2p": 98, "C 2p": 1, "the rest": 1}, "shares_within_0.3_eV_of_the_conduction_band_bottom_percent": {"C 2p": 62, "N 2p": 33, "H 1s": 2, "O 2p": 1, "the rest": 3}, "shares_of_the_highest_filled_state_percent": {"O 2p": 97, "C 2p": 2, "the rest": 1}, "shares_of_the_lowest_empty_state_percent": {"C 2p": 64, "N 2p": 31, "H 1s": 2, "O 2p": 1, "the rest": 3}}, "structure": {"cell": {"a": 8.126, "b": 7.027, "c": 6.656}, "sites": [["C", "2a", 0, 0.0507, 0], ["C", "2a", 0, 0.3454, 0.4524], ["C", "2a", 0, 0.4399, 0.2632], ["C", "4b", 0.1449, 0.2054, 0.7258], ["C", "4b", 0.1488, 0.2991, 0.5442], ["H", "2a", 0, 0.8993, 0.9631], ["H", "4b", 0.1105, 0.0876, 0.0835], ["H", "4b", 0.2554, 0.1644, 0.8069], ["H", "4b", 0.2653, 0.3344, 0.4751], ["O", "2a", 0, 0.8913, 0.4063], ["O", "4b", 0.134, 0.7536, 0.6487], ["N", "2a", 0, 0.1594, 0.8112], ["N", "2a", 0, 0.5144, 0.1086], ["N", "2a", 0, 0.7988, 0.5685]], "relaxed_in": "r²SCAN+rVV10", "starting_structure": "a measured one from the Crystallography Open Database"}, "ground_state": {"method": "r²SCAN+rVV10", "program": "our DFT code", "energy_above_hull_meV_per_atom": 460, "magnetic_order": "none"}, "notes_on_the_results": {"notes": ["The remaining notes are on the crystal's structure and ground state.", "Its volume ends 5% smaller than in the measured structure from which it began. The calculation leaves out thermal and zero-point expansion."]}, "run_times": {"this_property": ["Our DFT code, r²SCAN+rVV10 single point with density of states (40 atoms, 48 k-points, 504-point k-mesh for the density of states): 59 s on 16 vCPUs (AMD EPYC)."]}}